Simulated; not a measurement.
{"formula": "C6H4N2O10Zn", "space_group": "C2/c", "property": "effective masses", "method": {"name": "r²SCAN+rVV10 without spin–orbit coupling or phonons, as the bare bands' conductivity masses, averaged over each edge's carriers at 300 K", "program": "The DFT code and BoltzTraP2 26.3.1"}, "notes": ["A carrier's mass is the harmonic mean over directions.", "The distance to the next band is the least at one k-point, among the states within 0.1 eV of the edge.", "A density-of-states mass gives the effective density of states at 300 K, and can lie under the conductivity mass where a band isn't parabolic.", "Values are capped at 50 mₑ. A heavier mass is only rough, and the interpolation's noise can make it far too light.", "Coordinates of k are in the reciprocal axes of the conventional cell.", "The remaining notes are on the crystal's structure and ground state.", "The gap in r²SCAN+rVV10 is typically 20 to 30% too narrow, by our tests."], "caution": "Some of these results are doubtful; see the notes after them.", "values": {"electron_mass_mₑ": 25, "electron_masses_by_direction_mₑ": {"at 3° from c": 16, "along b": 22, "at 3° from the normal to the bc plane": "over 50"}, "electron_density_of_states_mass_mₑ": 19, "effective_density_of_conduction_states_at_300_K_per_cm3": 2.1e+21, "conduction_bottom_at": "near k = (1, 0.22, 0)", "distance_to_the_next_conduction_band_eV": 0.0, "hole_mass_mₑ": 7.5, "hole_masses_by_direction_mₑ": {"at 6° from c": 4.9, "along b": 7.1, "at 6° from the normal to the bc plane": 17}, "hole_density_of_states_mass_mₑ": 7.2, "effective_density_of_valence_states_at_300_K_per_cm3": 4.9e+20, "valence_top_at": "Γ", "distance_to_the_next_valence_band_eV": 0.0}, "structure": {"cell": {"a": 16.36, "b": 6.374, "c": 9.704, "beta": 119.11}, "sites": [["Zn", "4e", 0, 0.0176, 0.25], ["C", "8f", 0.1544, 0.2342, 0.9745], ["C", "8f", 0.1839, 0.1421, 0.8592], ["C", "8f", 0.2243, 0.3265, 0.1143], ["O", "8f", 0.0459, 0.241, 0.4222], ["O", "8f", 0.0709, 0.2099, 0.9368], ["O", "8f", 0.1236, 0.0361, 0.7486], ["O", "8f", 0.1268, 0.4623, 0.2004], ["O", "8f", 0.2365, 0.1487, 0.626], ["N", "8f", 0.2032, 0.3851, 0.2356], ["H", "8f", -0.0012, 0.2729, 0.0417], ["H", "8f", 0.1052, 0.2146, 0.5164]], "relaxed_in": "r²SCAN+rVV10", "starting_structure": "a calculated one from the Materials Cloud three-dimensional crystals database, as copied in the data set Massive Atomic Diversity"}, "ground_state": {"method": "r²SCAN+rVV10", "program": "dft", "energy_above_hull_meV_per_atom": 449, "magnetic_order": "none"}, "notes_on_the_results": {"notes": ["Electrons, whose edge lies at a point near k = (1, 0.22, 0): 15.7 mₑ at 3° from c, 21.7 along b and 130 at 3° from the normal to the bc plane, with a harmonic mean of 25.5. Their density-of-states mass, with all bands and valleys, is 18.8 mₑ. At the edge's own wavevector, the next band lies 0.08 eV higher. Among the states within 0.1 eV of the edge, that vertical distance falls to zero.", "HSE06 puts the conduction bottom at Γ, so the electrons' masses may differ from these."], "on_the_method": {"known_error": "We have no test on bands as narrow as its electrons' and holes', whose masses depend strongly on the functional, and whose real carriers often hop as small polarons."}}, "run_times": {"this_property": ["r²SCAN+rVV10 single point with band energies, 6 runs (46 atoms, 24 k-points): from 6 s (bands at 1 k-point) to 1.8 min (bands at 320 k-points) on 16 vCPUs, summing to 4.1 min.", "BoltzTraP2, band interpolation and Boltzmann transport (46 atoms, 8 bands, 394 irreducible k-points): 5 s on 4 vCPUs (Intel Xeon).", "Together these used 65 vCPU-minutes."]}}